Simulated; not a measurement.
{"formula": "TiTa4S10", "space_group": "R3m", "property": "magnetic moments under pressure", "method": {"name": "r²SCAN+rVV10, from cells of slightly less and more volume with the shape and atoms relaxed, at 0 K", "program": "dft", "known_error": "In our tests of r²SCAN on three strongly magnetic metals, the net moment's fall with pressure was within 12% of the measured one in two of them, but three times too small in YFe₂, and in 29 crystals whose d ln m/d ln V was 1 or more, another meta-GGA found no magnetic order in half, and typically differed by a factor of two in the rest."}, "notes": ["Its molecules, chains or layers are only weakly bound to one another, so the modulus, and any slope per GPa, is rough.", "The values leave out spin–orbit coupling.", "The remaining notes are on the crystal's structure and ground state.", "The magnetic orders were compared without spin–orbit coupling, which is strong on Ta, and can change which is lowest."], "caution": "The crystal's structure or ground state is in some doubt; see the notes after the results.", "values": {"log_moment_slope_with_log_volume": 1.24, "hydrostatic_bulk_modulus_GPa": 36.9}, "structure": {"cell": {"a": 3.328, "c": 91.934}, "sites": [["Ti", "3a", 0, 0, 0], ["Ta", "3a", 0, 0, 0.2001], ["Ta", "3a", 0, 0, 0.3997], ["Ta", "3a", 0, 0, 0.6004], ["Ta", "3a", 0, 0, 0.7999], ["S", "3a", 0, 0, 0.0495], ["S", "3a", 0, 0, 0.0833], ["S", "3a", 0, 0, 0.2501], ["S", "3a", 0, 0, 0.284], ["S", "3a", 0, 0, 0.4497], ["S", "3a", 0, 0, 0.4835], ["S", "3a", 0, 0, 0.6504], ["S", "3a", 0, 0, 0.683], ["S", "3a", 0, 0, 0.8499], ["S", "3a", 0, 0, 0.8838]], "relaxed_in": "r²SCAN+rVV10", "starting_structure": "a calculated one, made by putting other elements into a structure from the Materials Project or the Crystallography Open Database and relaxing it with the learned potential PET-OMat"}, "ground_state": {"method": "r²SCAN+rVV10", "program": "dft", "energy_above_hull_meV_per_atom": 36, "magnetic_order": "ferromagnetic", "kind_of_order_is_decided_in_this_method": false}, "notes_on_the_results": {"notes": ["With 2% less and more volume (steps of 0.02 in ln V), and the shape and atoms relaxed, in the same magnetic order, the pressure changes by +0.82 and −0.65 GPa, which is a bulk modulus of 36.9 GPa. Each 1% of volume changes a by 0.11% and c by 0.77%.", "The integral of the spin density's size, which is 0.19 μB per atom, changes by −3.04% when squeezed and by +1.93% when stretched, so d ln m/d ln V is 1.24. The net moment changes by −0.081 and +0.050 μB per formula unit.", "The remaining notes are on the crystal's structure and ground state.", "The crystal's relaxation moved far from the starting structure.", "The magnetic order is undecided, since the lowest states are too close to rank with confidence. DFT often gives a metal weak moments that the real one lacks, so this one's may not be real."]}, "run_times": {"this_property": ["r²SCAN+rVV10 relaxation in a fixed cell, 5 runs (15 atoms, 400 k-points, spin-polarised): from 36 s (1 step) to 76 s (4 steps) on 16 vCPUs (AMD EPYC), summing to 4.2 min."]}}